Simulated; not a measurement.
{"formula": "HfS2", "space_group": "P-3m1", "property": "dielectric response", "method": {"name": "r²SCAN perturbation theory for the field, and r²SCAN+rVV10 finite displacements for the vibrations, at 0 K", "program": "dft", "known_error": "In our tests against measurements, in r²SCAN, electronic permittivities over 5, in transition metals' compounds, were typically 16% too high (12 crystals), and static ones from 20 to 40 were 16% off (20, mostly measured at room temperature)."}, "notes": ["In our tests on crystals that have gaps under 1.5 eV and no Pb or Bi, the electronic permittivity was up to 40% off.", "The indices and the reflectance, at normal incidence, hold well below the gap and above the vibrations, and the polarisability is by Clausius and Mossotti's relation. A single permittivity is a mean over directions, and the single index and the reflectance follow from the mean electronic permittivity. The principal indices are listed lowest first, and the birefringence is their spread.", "Tensors have x along a and y in the plane of a and b, and a Born tensor is that of the atom at its site's listed position, with a row for each direction of the field.", "The listed frequencies are harmonic, at Γ and transverse, with each degenerate set given once. Stability away from Γ wasn't calculated.", "The values leave out spin–orbit coupling.", "The remaining notes are on the crystal's structure and ground state.", "The gap in r²SCAN+rVV10 is typically 20 to 30% too narrow, by our tests."], "caution": "The crystal's structure or ground state is in some doubt; see the notes after the results.", "values": {"static_permittivity": 25.2, "electronic_permittivity": 7.49, "ionic_permittivity": 17.7, "refractive_index": 2.74, "principal_refractive_indices": [2.192, 2.972, 2.972], "birefringence": 0.781, "reflectance_below_the_gap": 0.216, "electronic_polarisability_Å3_per_formula_unit": 11.0, "static_permittivity_tensor": [[35.1, 0, 0], [0, 35.1, 0], [0, 0, 5.41]], "electronic_permittivity_tensor": [[8.83, 0, 0], [0, 8.83, 0], [0, 0, 4.8]], "born_charges_e": [{"site": "Hf", "mean": 4.98, "tensor": [[6.5, 0, 0], [0, 6.5, 0], [0, 0, 1.93]]}, {"site": "S", "mean": -2.49, "tensor": [[-3.25, 0, 0], [0, -3.25, 0], [0, 0, -0.97]]}], "infrared_active_frequencies_cm-1": [158, 310], "permittivity_that_each_adds": [17.5, 0.2], "other_optical_frequencies_cm-1": [264, 335], "highest_polar_longitudinal_frequency_cm-1": 329}, "measured": ["Measured: electronic permittivity 6.3 (in the basal plane, FTIR micro-reflectance).", "Measured: electronic permittivity 5.3 (CdI2 type, in the basal plane, 298 K, infrared reflectance).", "Measured: electronic permittivity 6.2 (in the basal plane, infrared reflectivity).", "Measured: highest zone-centre phonon 336 cm⁻¹ (single crystal, Raman scattering).", "Measured: highest zone-centre phonon 337.4 cm⁻¹ (1T, single crystal, 300 K, Raman scattering).", "Measured: refractive index 2.49.", "Measured: static permittivity 23.1 (CdI2 type, in the basal plane, 298 K, infrared reflectance).", "Measured: static permittivity 23.1 (CdI2 type, in the basal plane, 298 K, from oscillator fit to reflectance, infrared reflectance)."], "structure": {"cell": {"a": 3.63, "c": 5.879}, "sites": [["Hf", "1a", 0, 0, 0], ["S", "2d", "1/3", "2/3", 0.2446]], "relaxed_in": "r²SCAN+rVV10", "starting_structure": "a calculated one from the Materials Project"}, "ground_state": {"method": "r²SCAN+rVV10", "program": "dft", "energy_above_hull_meV_per_atom": 0, "magnetic_order": "none"}, "notes_on_the_results": {"notes": ["Of the 17.7 that the ions add to the mean permittivity, 17.5 comes from the vibration at 158 cm⁻¹ (kinetic energy 74% S and 26% Hf). The polar vibrations' mean frequency, weighted by what each adds and taken over inverse squares, is 159 cm⁻¹.", "The lowest optical vibration's kinetic energy is 74% S and 26% Hf, and the highest one's 100% S.", "The structure's symmetry forbids piezoelectricity.", "The remaining notes are on the crystal's structure and ground state.", "Only estimates put some other structures of this formula higher, so one may still be lower. They rest on stored DFT results in the DFT code's r²SCAN, shifted by a fit to the scale of the DFT code's r²SCAN+rVV10. Only the shift depends on structures that a learned potential relaxed."]}, "run_times": {"this_property": ["r²SCAN+rVV10 finite-difference Γ-point phonons with their ground state (3 atoms, 288 k-points): 48 s on 4 vCPUs (Intel Xeon).", "r²SCAN DFPT permittivity and Born charges with their ground state (3 atoms, 288 k-points, 288-point k-mesh for the field's response in a reduced basis): 1.7 min on 4 vCPUs (AMD EPYC).", "Together these used 10 vCPU-minutes."]}}